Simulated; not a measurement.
{"formula": "LaMnGa4", "space_group": "Pmma", "property": "orbital make-up of the electronic states", "method": {"name": "r²SCAN, with Löwdin's projections of the states", "program": "our DFT code", "known_error": "In our tests on 61 crystals, our DFT code and VASP agreed within 0.05 eV on a centre and 1 point on a share nine times in ten, but another choice of orbitals often changes a share by 10 to 60% of itself, and typically moves a centre by 0.1 eV, or by 0.3 for an early metal's d and 0.7 for a metal's p."}, "notes": ["Our DFT code projects the states on free atoms' orbitals, made orthogonal by Löwdin's method, and our own script averages over energy, so counts and shares are approximate.", "A shell's centre is the mean energy of the middle 80% of its filled states, over all its element's atoms, and its marks are the means around their 10% and 90% points. Its count includes its share of the bonds, so a formally empty shell has one too.", "Energies are from the Fermi level, and states are counted down to −12 eV, or −17 for La 5d, Ga 4s and Ga 4p. A shell may have gaps between its marks, so its centre is a mean and needn't be a level. Weight in a distant band can pull a mark far out, and the centre too.", "Densities of states are of both spins, and are converged to about 5%, except beside narrow peaks and in dips. Those at the Fermi level are averaged over about 0.1 eV, so beside a steep edge they take in its tail.", "The rest of the states lies in shells that aren't named, such as most elements' outer s, or in no orbital, as between the atoms. Most metals' empty p shells aren't projected on, so their neighbours' counts and shares take in part of that weight.", "The d shell of La is wide enough to take in part of the neighbours' states, so its weight in the filled states and at the Fermi level can be too high.", "The f shell of La is empty in the free atom, so its count is mixed in from other states, and its weight in the filled states and at the Fermi level depends much on the projection.", "The remaining notes are on the crystal's structure and ground state.", "r²SCAN can give a metal moments that are too large, or that the real one lacks, and can choose the wrong order."], "values": {"filled_shells": {"La 5d": {"electrons_per_atom": 2.3, "centre_eV": -2.49, "lower_mark_eV": -6.7, "upper_mark_eV": -0.5}, "La 4f": {"electrons_per_atom": 0.2, "centre_eV": -1.42, "lower_mark_eV": -4.4, "upper_mark_eV": -0.2}, "Mn 3d": {"electrons_per_atom": 5.8, "centre_eV": -2.49, "lower_mark_eV": -4.2, "upper_mark_eV": -0.7}, "Ga 4s": {"electrons_per_atom": 1.1, "centre_eV": -6.16, "lower_mark_eV": -9.4, "upper_mark_eV": -2.3}, "Ga 4p": {"electrons_per_atom": 2.0, "centre_eV": -3.17, "lower_mark_eV": -7.9, "upper_mark_eV": -0.7}}, "states_at_the_fermi_level_per_eV_per_atom": 0.34, "mean_states_per_eV_per_atom_in_ranges_from_the_fermi_level": {"−1.5 to 0 eV": 0.54, "−0.3 to 0 eV": 0.44, "0 to 0.3 eV": 0.33, "0 to 1.5 eV": 0.53}, "shares_at_the_fermi_level_percent": {"Ga 4p": 38, "Mn 3d": 28, "La 5d": 18, "Ga 4s": 8, "La 4f": 4, "the rest": 5}, "states_at_the_fermi_level_per_eV_per_atom_of_its_element": {"La 5d": 0.37, "La 4f": 0.078, "Mn 3d": 0.57, "Ga 4s": 0.041, "Ga 4p": 0.19}}, "structure": {"cell": {"a": 7.694, "b": 4.177, "c": 7.119}, "sites": [["La", "2e", 0.25, 0, 0.3651], ["Mn", "2e", 0.25, 0, 0.799], ["Ga", "2a", 0, 0, 0], ["Ga", "2f", 0.25, 0.5, 0.038], ["Ga", "4j", 0.0709, 0.5, 0.6836]], "relaxed_in": "r²SCAN", "starting_structure": "a calculated one from the Alexandria database"}, "ground_state": {"method": "r²SCAN", "program": "our DFT code", "energy_above_hull_meV_per_atom": 116, "magnetic_order": "antiferromagnetic"}, "notes_on_the_results": {"notes": ["Within 1.5 eV of the Fermi level the density of states, per eV and atom and averaged over about 0.1 eV, is highest (0.86) at +1.35 eV. Within 1.5 eV of the Fermi level it is lowest (0.30) at +0.10 eV."]}, "run_times": {"this_property": ["Our DFT code, r²SCAN single point with density of states (12 atoms, 225 k-points, 1,296-point k-mesh for the density of states, spin-polarised): 2.6 min on 16 vCPUs (Intel Xeon)."]}}